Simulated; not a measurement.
{"formula": "Hf2ZrRhAu2Al3", "space_group": "Amm2", "property": "Bader charges", "method": {"name": "r²SCAN, with Bader's analysis of the density", "program": "our DFT code", "known_error": "In our tests on over 100 crystals, our DFT code's and VASP's mean charges of an element differed by 0.01 e in the median, and by about 0.3 e at most, in perchlorates, where our DFT code's match a calculation with all the electrons."}, "notes": ["A Bader charge is not an oxidation state: in a salt it's usually smaller, and in an alloy it also counts how the atoms share the space.", "Our own script averages the atoms' charges, and gives any maximum of the density on a bond between two like atoms of a non-metal or metalloid to those atoms.", "Electrons between the atoms, as in an electride, count as an atom's unless the density has a maximum there.", "The values leave out spin–orbit coupling."], "values": {"mean_charges_e": {"Hf": 1.72, "Zr": 1.67, "Rh": -3.65, "Au": -2.97, "Al": 1.5}, "mean_basin_volumes_Å3": {"Hf": 14.3, "Zr": 14.3, "Rh": 31.0, "Au": 30.1, "Al": 8.7}}, "structure": {"cell": {"a": 4.11, "b": 11.663, "c": 6.689}, "sites": [["Hf", "4d", 0, 0.2047, 0], ["Zr", "2a", 0, 0, 0.3835], ["Rh", "2a", 0, 0, 0.8001], ["Au", "4e", 0.5, 0.1686, 0.2945], ["Al", "2b", 0.5, 0, 0.0362], ["Al", "4e", 0.5, 0.1192, 0.6749]], "relaxed_in": "r²SCAN", "starting_structure": "a calculated one from the Open Quantum Materials Database"}, "ground_state": {"method": "r²SCAN", "program": "our DFT code", "energy_above_hull_meV_per_atom": 0, "magnetic_order": "none"}, "run_times": {"this_property": ["Our DFT code, r²SCAN single point with Bader charges (9 atoms, 540 k-points): 55 s on 4 vCPUs (AMD EPYC)."]}}